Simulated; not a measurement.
{"property": "core-level binding energies and their shifts (XPS)", "surface": "bare Co(0001)", "species": "MeSO3H (methanesulfonic acid), adsorbed whole. 1 of its O is bonded to 1 Co of the surface.", "structure_from": "r²SCAN+rVV10 in our DFT code relaxed it, after a search with a learned potential. It's the lowest structure found in which the adsorbate stays whole, but the search also met a lower product of a reaction. In that functional it lies at -0.85 eV from the clean slab and the free adsorbate.", "series": ["Core levels after adsorption of MeSO3H on the close-packed faces of bare metals, changing the metal", "Core levels after adsorption of MeSO3H on the metals, nitrides and oxides that meet in selective deposition, changing the surface"], "slab": "The slab was cut from the bulk crystal, with 4 atomic layers. The lowest 2 are held at the bulk's places. Here its cell has 64 Co, C, S, 3 O and 4 H in all, on 0.84 nm², which makes 1.19 of the added species per nm².", "definition": "A binding energy is the energy that takes one electron out of that atom's core shell, with the other electrons relaxed and the nuclei held, as in the main line of an X-ray photoelectron spectrum (XPS). It counts from the Fermi level. For a shift from a gas, the clean face's work function is added. A shift is this line less the other, so that a positive one is a higher binding energy. Its initial-state part is the change in the depth of the shell's Kohn–Sham level without a hole, and its final-state part is the rest, which is negative where the hole is better screened. Satellites, multiplets and vibrations are left out.", "method": "Plane-wave PAW DFT in VASP 6.6.1, in r²SCAN, RPBE and PBEsol, all on that one structure, with a cutoff of 450 eV, real-space projectors, Gaussian smearing of 0.15 eV, a shifted 3×3 mesh, and the Coulomb kernel cut off across the vacuum. The PAW files are Co, C, S_GW, O and H. Each energy is the difference of two self-consistent total energies, with and without the hole (ΔSCF). The hole is spherical and has no spin, and the rest of the core is frozen. The runs are spin-polarised, with a free moment. The electron goes to the Fermi level. Our own classical correction, for a charge and its mirror image with the calculated dipole, takes out the repulsion of the hole's periodic images. Charges are Bader's, from critic2, and count the hole's own. They're only a rough guide to a shift, since a hole makes its atom's basin swell, and the border between two atoms of one element moves easily. So a species' gain of Bader electrons overstates what the hole draws from the slab, most of all where its atom is bonded to the surface. A bond here is a distance within about 0.4 Å of the sum of two covalent radii.", "scale": "The calculation gives only differences, so each functional is made to match one measured line of each element, which no shift depends on: O 1s at 539.9 eV in H2O gas (as given by Ozaki et al., 2016); S 2p3/2 at 170.2 eV in H2S gas (as given by Jolly, 1980); C 1s at 290.84 eV in CH4 gas (as given by Wang and Chong, 2025); Co 2p3/2 at 778.06 eV from the Fermi level in CoTe₂ (as given by Shelke et al., 2025).", "known_errors": "Our lab check was on faces of metals, clean and with atoms or small molecules. r²SCAN missed 19 measured shifts of the substrate's own top atoms by 0.07 eV on average, or 20% of their mean size (RPBE by 0.06 eV and PBEsol by 0.06 eV), and by 0.1 at most, and had the right sign in 15 of the 15 of 0.2 eV or more. It missed 34 binding energies by 0.20 eV on average, or 0.05% (RPBE by 0.26 eV and PBEsol by 0.27 eV), and by 0.7 at most. In a change of those from one species or surface to another it missed by 0.29 eV, or 23% of the changes' mean size. That met our own marks. It had no case like this one, with such a species on this sort of substrate, so these values' errors may be larger. The scale of Co is set in a metallic crystal, and carries over to other materials less well. On such scales r²SCAN's binding energies of gases were off from measurements by -0.1 to +0.1 eV for Sn, -1.2 to -0.3 eV for Ti, -1.1 to -0.3 eV for Cr, +0.3 to +0.4 eV for Fe and +0.2 to +0.9 eV for Co (at most 0.3%), and no other element was tested. A distance between such a line and another element's has that error too, and shifts between like compounds should be surer. On the molecules by which we chose the PAW files, r²SCAN's shifts differed on average from those of all-electron PySCF, whose whole core relaxes, by 0.03 eV for O (2%; 8 molecules; 0.05 eV in the final-state part alone), 0.29 eV for S (6%; 6 molecules; 0.05 eV in the final-state part alone), 0.05 eV for C (1%; 10 molecules; 0.03 eV in the final-state part alone) and 0.04 eV for Co (5%; 2 molecules; 0.17 eV in the final-state part alone). In tests on Al, Cu or Ru, a line moved by 0.02 eV on average and 0.07 at most with the holes twice as far apart, at the same coverage (6 holes, in PBEsol); by 0.01 eV on average and 0.02 at most with a finer k-mesh (6 holes, in PBEsol); by 0.04 eV on average and 0.14 at most with a cutoff of 600 eV and exact projectors (6 holes, in r²SCAN). At the top of a tall species the holes' distance moved one by 0.11 eV. No thicker slab of a metal was tested. No shift of a surface species from a free molecule was checked against measurements, and such a one also has the error of the face's vacuum level. The lines are for this coverage, and include the field of the species in the other cells. In three PBEsol tests outside metals, a quarter of the coverage moved a line by 0.14 to 0.37 eV, or 14 to 27% of the species' change to the vacuum level. A line also depends on its structure: bonds 0.02 Å shorter moved one molecule's Hf 4f by 0.22 eV.", "substrate": {"about": "Its own lines are of a hole in a supercell of 36 atoms of the bulk crystal, at the slab's calculated lattice. The scales' crystals have lattices of their own, so even a pure metal's line can differ a little from the one that sets its scale.", "binding_energy_eV": {"Co 2p3/2": {"r²SCAN": 778.42, "RPBE": 778.29, "PBEsol": 778.35}}, "clean_face's_work_function_eV": {"r²SCAN": 5.01, "RPBE": 4.78, "PBEsol": 5.1}, "work_function_with_the_species_in_r²SCAN_eV": 5.29}, "lines": [{"line": "O 1s", "atom": "O1", "which_is": "O in MeSO3H, bonded to S, and to Co of the surface", "atoms_like_it_with_itself": 1, "bond_lengths_ang": {"S": [1.46], "surface Co": [2.1]}, "height_over_the_clean_face's_outermost_heavy_atom_ang": 2.2, "binding_energy_eV": {"r²SCAN": 532.09, "RPBE": 532.13, "PBEsol": 532.17}, "shifts": [{"from": "free MeSO3H's O bonded to S (the one at 538.48 eV in r²SCAN, 1.43 Å from its heavy neighbour)", "eV": {"r²SCAN": -1.38, "RPBE": -1.46, "PBEsol": -1.29}, "initial-state_part_in_r²SCAN_eV": 1.2, "final-state_part_in_r²SCAN_eV": -2.58}], "in_r²SCAN": {"bader_charge_without_and_with_the_hole_e": [-1.35, -0.79], "species'_gain_of_bader_electrons_with_the_hole": 0.3, "correction_for_the_hole's_images_already_included_eV": -0.17}}, {"line": "S 2p3/2", "atom": "S2", "which_is": "S in MeSO3H, bonded to 3 O and C", "atoms_like_it_with_itself": 1, "bond_lengths_ang": {"O": [1.42, 1.46, 1.57], "C": [1.76]}, "height_over_the_clean_face's_outermost_heavy_atom_ang": 3.4, "binding_energy_eV": {"r²SCAN": 168.48, "RPBE": 168.29, "PBEsol": 168.1}, "shifts": [{"from": "free MeSO3H's S bonded to 3 O and C", "eV": {"r²SCAN": -1.37, "RPBE": -1.46, "PBEsol": -1.34}, "initial-state_part_in_r²SCAN_eV": 0.83, "final-state_part_in_r²SCAN_eV": -2.2}], "in_r²SCAN": {"bader_charge_without_and_with_the_hole_e": [3.15, 2.27], "species'_gain_of_bader_electrons_with_the_hole": 0.43, "correction_for_the_hole's_images_already_included_eV": -0.19}}, {"line": "C 1s", "atom": "C3", "which_is": "C in MeSO3H, bonded to 3 H and S", "atoms_like_it_with_itself": 1, "bond_lengths_ang": {"H": [1.09, 1.09, 1.09], "S": [1.76]}, "height_over_the_clean_face's_outermost_heavy_atom_ang": 3.6, "binding_energy_eV": {"r²SCAN": 285.54, "RPBE": 285.62, "PBEsol": 285.48}, "shifts": [{"from": "free MeSO3H's C bonded to 3 H and S", "eV": {"r²SCAN": -1.58, "RPBE": -1.61, "PBEsol": -1.52}, "initial-state_part_in_r²SCAN_eV": 0.4, "final-state_part_in_r²SCAN_eV": -1.98}], "in_r²SCAN": {"bader_charge_without_and_with_the_hole_e": [-0.22, -1.2], "species'_gain_of_bader_electrons_with_the_hole": 0.35, "correction_for_the_hole's_images_already_included_eV": -0.25}}, {"line": "O 1s", "atom": "O4", "which_is": "O in MeSO3H, bonded to H and S", "atoms_like_it_with_itself": 1, "bond_lengths_ang": {"H": [1.0], "S": [1.57]}, "height_over_the_clean_face's_outermost_heavy_atom_ang": 3.1, "binding_energy_eV": {"r²SCAN": 533.1, "RPBE": 533.09, "PBEsol": 533.06}, "shifts": [{"from": "free MeSO3H's O bonded to H and S", "eV": {"r²SCAN": -2.18, "RPBE": -2.24, "PBEsol": -2.09}, "initial-state_part_in_r²SCAN_eV": 0.49, "final-state_part_in_r²SCAN_eV": -2.67}], "in_r²SCAN": {"bader_charge_without_and_with_the_hole_e": [-1.32, -0.84], "species'_gain_of_bader_electrons_with_the_hole": 0.49, "correction_for_the_hole's_images_already_included_eV": -0.16}}, {"line": "O 1s", "atom": "O5", "which_is": "O in MeSO3H, bonded to S", "atoms_like_it_with_itself": 1, "bond_lengths_ang": {"S": [1.42]}, "height_over_the_clean_face's_outermost_heavy_atom_ang": 4.6, "binding_energy_eV": {"r²SCAN": 532.18, "RPBE": 532.22, "PBEsol": 532.2}, "shifts": [{"from": "free MeSO3H's O bonded to S", "eV": {"r²SCAN": -1.2, "RPBE": -1.27, "PBEsol": -1.17}, "initial-state_part_in_r²SCAN_eV": 0.65, "final-state_part_in_r²SCAN_eV": -1.85}], "in_r²SCAN": {"bader_charge_without_and_with_the_hole_e": [-1.3, -0.76], "species'_gain_of_bader_electrons_with_the_hole": 0.4, "correction_for_the_hole's_images_already_included_eV": -0.33}}, {"line": "Co 2p3/2", "atom": "Co6", "which_is": "surface Co bonded to 9 Co, and to O of the species", "atoms_like_it_with_itself": 1, "bond_lengths_ang": {"Co": "2.48 to 2.51", "species O": [2.1]}, "height_over_the_clean_face's_outermost_heavy_atom_ang": 0.2, "doubt": "The atom has a moment, so its measured line is split by the hole's spin, and this is only about the mean of those parts.", "binding_energy_eV": {"r²SCAN": 778.28, "RPBE": 778.13, "PBEsol": 778.19}, "shifts": [{"from": "the substrate's own line", "eV": {"r²SCAN": -0.14, "RPBE": -0.17, "PBEsol": -0.16}, "initial-state_part_in_r²SCAN_eV": -0.16, "final-state_part_in_r²SCAN_eV": 0.02}], "in_r²SCAN": {"bader_charge_without_and_with_the_hole_e": [0.18, 0.06], "moment_without_and_with_the_hole_muB": [1.88, 0.57], "correction_for_the_hole's_images_already_included_eV": 0.0}}], "agreement_of_the_functionals": {"shifts_whose_sign_they_agree_on": 6, "shifts_whose_sign_they_disagree_on": 0, "their_mean_span": "0.11 eV, or 8% of the shifts' mean size"}, "clean_face's_top_atoms'_binding_energies_in_r²SCAN_eV": ["Co bonded to 9 Co, 0.0 Å deep: 778.28", "Co bonded to 12 Co, 1.9 Å deep: 778.47"], "structure": {"about": "In Å, with z along the outward normal. The atoms with lines are numbered, and the rest of the species and the slab's nearest atoms follow.", "cell_ang": [[9.853, 0.0, 0.0], [-4.927, 8.533, 0.0], [0.0, 0.0, 21.0]], "atoms": ["O1 0.00 0.00 0.00", "S2 0.51 0.71 1.18", "C3 -0.44 2.18 1.37", "O4 1.95 1.23 0.87", "O5 0.56 -0.01 2.40", "Co6 0.13 0.28 -2.07", "H -0.03 2.73 2.21", "H -1.47 1.87 1.57", "H -0.38 2.76 0.45", "H 2.07 1.42 -0.11", "Co -1.10 2.42 -2.26", "Co 2.61 0.27 -2.27", "Co 1.37 2.42 -2.27", "Co 0.13 -1.13 -4.13", "Co 1.38 -1.88 -2.25", "Co -2.35 0.27 -2.26", "Co -1.09 0.98 -4.14", "Co -1.11 -1.88 -2.25", "Co 1.34 0.98 -4.15", "Co 3.82 2.40 -2.23", "Co 0.13 4.53 -2.25", "Co 2.59 -1.15 -4.18", "Co 0.12 3.13 -4.18", "Co -2.34 -1.15 -4.18"]}, "run_times": ["the ground state of a slab in VASP, in PBEsol and then RPBE and then r²SCAN (73 atoms): 5,445 s on 16 vCPUs (AMD EPYC).", "a core hole of a slab in VASP, in PBEsol and then RPBE and then r²SCAN, 6 runs (73 atoms): 4,535 to 7,760 s each on 16 vCPUs (AMD EPYC, Intel Xeon)."]}